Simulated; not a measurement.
{"formula": "Sc2Pd3Sn", "space_group": "P-3m1", "property": "electric field gradients and quadrupole couplings", "method": {"name": "r²SCAN", "program": "our DFT code", "known_error": "In our tests on 74 crystals, 83 quadrupole couplings of various elements lay typically 10% from the measured ones, and within 25% four times in five, though small ones can be far off."}, "notes": ["The gradients are for atoms at rest. Vzz is the tensor's principal value of largest size. A coupling is the size of eQVzz/h, for the isotope's tabulated quadrupole moment Q (Stone, IAEA, INDC(NDS)-0833, 2021). A site's number counts its element's sites in the structure's order.", "Spin–orbit coupling is left out, which can move the gradients at and beside Sn. In our tests it moved some heavy elements' by next to nothing, and Bi's in Bi₂Se₃ by over half."], "caution": "Some of these results are doubtful; see the notes after them.", "values": {"sites": {"Sc1": {"Vzz_1e21_V_per_m2": 0.65, "asymmetry": 0.0, "Vzz_axis": "along c (towards a neighbouring Pd)", "isotope": "45Sc", "quadrupole_coupling_size_MHz": 3.43, "highest_NQR_line_MHz": 0.735}, "Sc2": {"Vzz_1e21_V_per_m2": 1.46, "asymmetry": 0.0, "Vzz_axis": "along c (towards a neighbouring Pd)", "isotope": "45Sc", "quadrupole_coupling_size_MHz": 7.79, "highest_NQR_line_MHz": 1.67}, "Sc3": {"Vzz_1e21_V_per_m2": -0.78, "asymmetry": 0.0, "Vzz_axis": "along c (towards a neighbouring Pd)", "isotope": "45Sc", "quadrupole_coupling_size_MHz": 4.17, "highest_NQR_line_MHz": 0.894}, "Pd1": {"Vzz_1e21_V_per_m2": 3.23, "asymmetry": 0.0, "isotope": "105Pd", "quadrupole_coupling_size_MHz": 51.5, "highest_NQR_line_MHz": 15.5}, "Pd2": {"Vzz_1e21_V_per_m2": -1.22, "asymmetry": 0.0, "isotope": "105Pd", "quadrupole_coupling_size_MHz": 19.5, "highest_NQR_line_MHz": 5.85}, "Pd3": {"Vzz_1e21_V_per_m2": -2.6, "asymmetry": 0.0, "isotope": "105Pd", "quadrupole_coupling_size_MHz": 41.5, "highest_NQR_line_MHz": 12.4}, "Sn": {"Vzz_1e21_V_per_m2": 0.55, "asymmetry": 0.0}}}, "structure": {"cell": {"a": 4.621, "c": 11.443}, "sites": [["Sc", "1a", 0, 0, 0], ["Sc", "1b", 0, 0, 0.5], ["Sc", "2d", "1/3", "2/3", 0.1721], ["Pd", "2c", 0, 0, 0.2463], ["Pd", "2d", "1/3", "2/3", 0.4219], ["Pd", "2d", "1/3", "2/3", 0.9231], ["Sn", "2d", "1/3", "2/3", 0.6686]], "relaxed_in": "r²SCAN", "starting_structure": "a calculated one from the Alexandria database"}, "ground_state": {"method": "r²SCAN", "program": "our DFT code", "energy_above_hull_meV_per_atom": 10, "magnetic_order": "none"}, "notes_on_the_results": {"notes": ["The gradient at Pd1, Pd2 and Pd3 is what is left of large parts that cancel. In our repeats of gradients over 0.3 × 10²¹ V/m² that passed our other checks, our DFT code's and VASP's sizes differed by over a quarter at 3 of 36 sites of Pd and 12 of 55 of Pt.", "At Pd1, Pd2, Pd3 and Sn, a coarser mesh of k-points may change the gradient by up to a quarter, or by 0.04 × 10²¹ V/m² where it is small."]}, "run_times": {"this_property": ["Our DFT code, r²SCAN single point with electric field gradients (12 atoms, 1,125 k-points): 14 s on 16 vCPUs (AMD EPYC).", "Our DFT code, r²SCAN single point with electric field gradients (12 atoms, 540 k-points): 21 s on 4 vCPUs (AMD EPYC).", "Together these used 5.1 vCPU-minutes."]}}